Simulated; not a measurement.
{"formula": "ScZrAl4", "space_group": "F-43m", "property": "orbital make-up of the electronic states", "method": {"name": "r²SCAN, with Löwdin's projections of the states", "program": "our DFT code", "known_error": "In our tests on 61 crystals, our DFT code and VASP agreed within 0.05 eV on a centre and 1 point on a share nine times in ten, but another choice of orbitals often changes a share by 10 to 60% of itself, and typically moves a centre by 0.1 eV, or by 0.3 for an early metal's d and 0.7 for a metal's p."}, "notes": ["Our DFT code projects the states on free atoms' orbitals, made orthogonal by Löwdin's method, and our own script averages over energy, so counts and shares are approximate.", "A shell's centre is the mean energy of the middle 80% of its filled states, over all its element's atoms, and its marks are the means around their 10% and 90% points. Its count includes its share of the bonds, so a formally empty shell has one too.", "Energies are from the Fermi level, and states are counted down to −17 eV. A shell may have gaps between its marks, so its centre is a mean and needn't be a level. Weight in a distant band can pull a mark far out, and the centre too.", "Densities of states are of both spins, and are converged to about 5%, except beside narrow peaks and in dips. Those at the Fermi level are averaged over about 0.1 eV, so beside a steep edge they take in its tail.", "The rest of the states lies in shells that aren't named, such as most elements' outer s, or in no orbital, as between the atoms. Most metals' empty p shells aren't projected on, so their neighbours' counts and shares take in part of that weight.", "The d shell of Sc is wide enough to take in part of the neighbours' states, so its weight in the filled states and at the Fermi level can be too high."], "values": {"filled_shells": {"Sc 3d": {"electrons_per_atom": 1.9, "centre_eV": -1.55, "lower_mark_eV": -4.6, "upper_mark_eV": -0.3}, "Zr 4d": {"electrons_per_atom": 3.2, "centre_eV": -1.63, "lower_mark_eV": -4.6, "upper_mark_eV": -0.3}, "Al 3p": {"electrons_per_atom": 2.3, "centre_eV": -3.55, "lower_mark_eV": -7.7, "upper_mark_eV": -0.9}}, "states_at_the_fermi_level_per_eV_per_atom": 0.33, "mean_states_per_eV_per_atom_in_ranges_from_the_fermi_level": {"−1.5 to 0 eV": 0.57, "−0.3 to 0 eV": 0.39, "0 to 0.3 eV": 0.41, "0 to 1.5 eV": 0.51}, "shares_at_the_fermi_level_percent": {"Zr 4d": 50, "Sc 3d": 25, "Al 3p": 11, "the rest": 14}, "states_at_the_fermi_level_per_eV_per_atom_of_its_element": {"Sc 3d": 0.49, "Zr 4d": 1.0, "Al 3p": 0.056}}, "structure": {"cell": {"a": 7.523}, "sites": [["Sc", "4a", 0, 0, 0], ["Zr", "4c", 0.25, 0.25, 0.25], ["Al", "16e", 0.6249, 0.6249, 0.6249]], "relaxed_in": "r²SCAN", "starting_structure": "a calculated one from the Alexandria database"}, "ground_state": {"method": "r²SCAN", "program": "our DFT code", "energy_above_hull_meV_per_atom": 2, "magnetic_order": "none"}, "notes_on_the_results": {"notes": ["Within 1.5 eV of the Fermi level the density of states, per eV and atom and averaged over about 0.1 eV, is highest (0.87) at +1.20 eV. Within 1.5 eV of the Fermi level it is lowest (0.12) at +0.50 eV."]}, "run_times": {"this_property": ["Our DFT code, r²SCAN single point with density of states (6 atoms, 8×8×8 k-mesh, 15×15×15 k-mesh for the density of states): 15 s on 4 vCPUs (AMD EPYC)."]}}